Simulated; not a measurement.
{"formula": "RbUCl5", "space_group": "C2/c", "property": "electric field gradients and quadrupole couplings", "method": {"name": "r²SCAN+U (U = 1 eV on uranium)", "program": "dft", "known_error": "In our tests on 74 crystals, none a known magnet or with a U, 83 quadrupole couplings lay typically 10% from the measured ones, but small ones can be far off, and in four salts with nearly degenerate d orbitals Fe's Mössbauer splittings were mostly 1.6 to 3 times too large."}, "notes": ["The gradients are for atoms at rest. Vzz is the tensor's principal value of largest size. A coupling is the size of eQVzz/h, for the isotope's tabulated quadrupole moment Q (Stone, IAEA, INDC(NDS)-0833, 2021). A site's number counts its element's sites in the structure's order.", "Spin–orbit coupling is left out, which can move the gradients at and beside U. In our tests it moved some heavy elements' by next to nothing, and Bi's in Bi₂Se₃ by over half.", "The gradients are those of the magnetic state, whose order, uneven filling of the orbitals or slight distortion can give a site a gradient or an asymmetry that the structure's symmetry forbids. Where it makes a site's atoms differ, the largest is given. An NQR line leaves out the hyperfine field of that order, which would split it.", "The remaining notes are on the crystal's structure and ground state.", "The ground state's moments on uranium are the spins alone, without the orbital moments that spin–orbit coupling brings. The real moments on uranium, and their order, may be quite different, or they may vanish.", "In our tests on UO₂, CeO₂ and CeF₃, the gap in r²SCAN+U was about 1 to 3 eV too narrow (against the measured gaps in Chen and Kaltsoyannis, J. Phys. Chem. C 126, 11426, 2022; Lukens et al., Chemical Science, 2023; and Itoh et al., Journal of Luminescence, 2009).", "With spin–orbit coupling a gap in r²SCAN+U is usually too narrow, so it needn't be nearer the real one than the gap without.", "r²SCAN+U can choose the wrong magnetic order, or give one to a crystal that really has none."], "caution": "Some of these results are doubtful; see the notes after them.", "values": {"sites": {"Rb": {"Vzz_1e21_V_per_m2": -1.03, "asymmetry": 0.75, "isotope": "87Rb", "quadrupole_coupling_size_MHz": 3.34, "highest_NQR_line_MHz": 1.82}, "U": {"Vzz_1e21_V_per_m2": null}, "Cl1": {"Vzz_1e21_V_per_m2": 8.43, "asymmetry": 0.34, "Vzz_axis": "along c (towards a neighbouring U)", "isotope": "35Cl", "quadrupole_coupling_size_MHz": 16.7, "highest_NQR_line_MHz": 8.48}, "Cl2": {"Vzz_1e21_V_per_m2": 3.8, "asymmetry": 0.93, "Vzz_axis": "towards a neighbouring U", "isotope": "35Cl", "quadrupole_coupling_size_MHz": 7.51, "highest_NQR_line_MHz": 4.26}, "Cl3": {"Vzz_1e21_V_per_m2": 4.03, "asymmetry": 0.27, "Vzz_axis": "towards a neighbouring U", "isotope": "35Cl", "quadrupole_coupling_size_MHz": 7.97, "highest_NQR_line_MHz": 4.03}}}, "structure": {"cell": {"a": 12.138, "b": 8.345, "c": 10.854, "beta": 113.33}, "sites": [["Rb", "4e", 0, 0.4732, 0.25], ["U", "4a", 0, 0, 0], ["Cl", "4e", 0, 0.0621, 0.25], ["Cl", "8f", 0.0899, 0.2863, 1.0142], ["Cl", "8f", 0.2099, 0.123, 0.6175]], "relaxed_in": "r²SCAN+U (U = 1 eV on uranium)", "starting_structure": "a calculated one from the Alexandria database"}, "ground_state": {"method": "r²SCAN+U", "program": "dft", "energy_above_hull_meV_per_atom": 27, "magnetic_order": "antiferromagnetic"}, "notes_on_the_results": {"notes": ["In 10²¹ V/m², Vzz comes out as +24.4 (asymmetry 0.40) at U. That isn't given as a value, since the f shell may be partly filled, and this calculation can't be relied on for which of its orbitals are filled.", "By Löwdin's projections, Cl1's p orbital along the axis of Vzz holds 1.69 electrons, and the two across it 1.86 each on average; Cl2's p orbital along the axis of Vzz holds 1.75 electrons, and the two across it 1.85 each on average; Cl3's p orbital along the axis of Vzz holds 1.73 electrons, and the two across it 1.83 each on average. These counts move charge from anions to cations, so they compare only between sites with like neighbours, and to about 0.03 electron. In our tests an imbalance of under 0.2 electron followed the gradient poorly.", "Where the asymmetry is near 1, Vzz's sign and axis say little.", "The remaining notes are on the crystal's structure and ground state.", "The crystal's relaxation moved far from the starting structure.", "The electrons with a U may settle in several states, and this is the lowest that a search found in this cell."]}, "run_times": {"this_property": ["r²SCAN+U single point with electric field gradients (14 atoms, 75 k-points, spin-polarised): 76 s on 16 vCPUs (Intel Xeon).", "r²SCAN+U single point (14 atoms, 75 k-points, spin-polarised): 2.2 min on 16 vCPUs (Intel Xeon).", "Together these used 55 vCPU-minutes."]}}